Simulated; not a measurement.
{"formula": "CeCrS3", "space_group": "Pnma", "property": "electric field gradients and quadrupole couplings", "method": {"name": "r²SCAN", "program": "dft", "known_error": "In our tests on 74 crystals, none a known magnet or with a U, 83 quadrupole couplings lay typically 10% from the measured ones, but small ones can be far off, and in four salts with nearly degenerate d orbitals Fe's Mössbauer splittings were mostly 1.6 to 3 times too large."}, "notes": ["The gradients are for atoms at rest. Vzz is the tensor's principal value of largest size. A coupling is the size of eQVzz/h, for the isotope's tabulated quadrupole moment Q (Stone, IAEA, INDC(NDS)-0833, 2021). A site's number counts its element's sites in the structure's order.", "Spin–orbit coupling is left out, which can move the gradients at and beside Ce. In our tests it moved some heavy elements' by next to nothing, and Bi's in Bi₂Se₃ by over half.", "The remaining notes are on the crystal's structure and ground state.", "The measured crystal that matches it was made under high pressure, and may be only metastable at normal pressure.", "r²SCAN leaves the 4f electron of trivalent Ce at the Fermi level, which can make an insulator a metal. A partly filled 4f shell has several states in r²SCAN, and a calculation can end in one that is up to 0.1 eV per atom above the lowest.", "Beside the open 4f shell of trivalent Ce, Eu or Yb, the gap in r²SCAN usually opens at the 4f levels, and was 4 to 8 times too narrow in our tests on five oxides.", "r²SCAN can choose the wrong magnetic order, or give one to a crystal that really has none."], "caution": "Some of these results are doubtful; see the notes after them.", "structure": {"cell": {"a": 7.794, "b": 3.782, "c": 13.158}, "sites": [["Ce", "4c", 0.0878, 0.25, 0.1709], ["Cr", "4c", 0.3447, 0.25, 0.9478], ["S", "4c", 0.1966, 0.25, 0.789], ["S", "4c", 0.3355, 0.25, 0.505], ["S", "4c", 0.4834, 0.25, 0.1087]], "relaxed_in": "r²SCAN", "starting_structure": "a calculated one from the Materials Project"}, "values": {"sites": {"Ce": {"Vzz_1e21_V_per_m2": null}, "Cr": {"Vzz_1e21_V_per_m2": -2.33, "asymmetry": 0.57, "isotope": "53Cr", "quadrupole_coupling_size_MHz": 8.47, "highest_NQR_line_MHz": 4.46}, "S1": {"Vzz_1e21_V_per_m2": -2.68, "asymmetry": 0.3, "Vzz_axis": "along b", "isotope": "33S", "quadrupole_coupling_size_MHz": 4.49, "highest_NQR_line_MHz": 2.28}, "S2": {"Vzz_1e21_V_per_m2": -5.25, "asymmetry": 0.5, "isotope": "33S", "quadrupole_coupling_size_MHz": 8.81, "highest_NQR_line_MHz": 4.59}, "S3": {"Vzz_1e21_V_per_m2": 1.35, "asymmetry": 0.83, "Vzz_axis": "along b", "isotope": "33S", "quadrupole_coupling_size_MHz": 2.26, "highest_NQR_line_MHz": 1.25}}}, "ground_state": {"method": "r²SCAN", "program": "dft", "energy_above_hull_meV_per_atom": 0, "magnetic_order": "ferrimagnetic"}, "notes_on_the_results": {"notes": ["In 10²¹ V/m², Vzz comes out as +1.93 (asymmetry 0.54) at Ce. That isn't given as a value, since the f shell may be partly filled, and this calculation can't be relied on for which of its orbitals are filled.", "By Löwdin's projections, S1's p orbital along the axis of Vzz holds 1.60 electrons, and the two across it 1.55 each on average; S2's p orbital along the axis of Vzz holds 1.63 electrons, and the two across it 1.53 each on average; S3's p orbital along the axis of Vzz holds 1.56 electrons, and the two across it 1.57 each on average. These counts move charge from anions to cations, so they compare only between sites with like neighbours, and to about 0.03 electron. In our tests an imbalance of under 0.2 electron followed the gradient poorly.", "The gradients are those of the magnetic state, whose order, uneven filling of the orbitals or slight distortion can give a site a gradient or an asymmetry that the structure's symmetry forbids. Where it makes a site's atoms differ, the largest is given. Vzz runs from +1.30 to +1.35 at S3 and from +1.75 to +1.93 at Ce. An NQR line leaves out the hyperfine field of that order, which would split it.", "Where the asymmetry is near 1, Vzz's sign and axis say little."]}, "run_times": {"this_property": ["r²SCAN single point with electric field gradients, with its SCF unconverged (40 atoms, 60 k-points, spin-polarised): 28 min on 16 vCPUs (AMD EPYC).", "r²SCAN single point with electric field gradients (40 atoms, 60 k-points, spin-polarised): 36 min on 32 vCPUs (Intel Xeon).", "r²SCAN single point, with its SCF unconverged (40 atoms, 60 k-points, spin-polarised): 19 min on 16 vCPUs (AMD EPYC).", "r²SCAN single point (40 atoms, 60 k-points, spin-polarised): 48 min on 32 vCPUs (AMD EPYC).", "Together these used 57 vCPU-hours."]}}